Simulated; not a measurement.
{"formula": "C30H34", "space_group": "P-1", "property": "refractive index and optical absorption", "method": {"name": "r²SCAN+rVV10 by independent particles, moved to HSE06's gap, without excitons, local fields, phonons or spin–orbit coupling", "program": "dft", "known_error": "In our tests on three crystals of molecules or rare-gas atoms the refractive index was 6 to 9% too high, partly because their relaxed cells are denser than the measured ones."}, "notes": ["Local fields, which are strong in a molecule or a molecular ion, would lower the index most along its bonds, and can halve the birefringence.", "The onsets rest on HSE06's gap, which is too narrow in such crystals, and leave out excitons, which lower a real edge and so take back much of that error, or reverse it. In our two tests, that gap lay 0.3 and 0.4 eV above the measured edge of absorption.", "Coordinates of k are in the reciprocal axes of the conventional cell."], "caution": "The crystal's structure or ground state is in some doubt; see the notes after the results.", "structure": {"cell": {"a": 4.638, "b": 10.174, "c": 11.679, "alpha": 84.05, "beta": 80.97, "gamma": 86.05}, "sites": [["C", "2i", 0.0194, 0.2803, 0.2042], ["C", "2i", 0.0326, 0.0305, 0.733], ["C", "2i", 0.0757, 0.5396, 0.6553], ["C", "2i", 0.1243, 0.8132, 0.8561], ["C", "2i", 0.1233, 0.1638, 0.5376], ["C", "2i", 0.1545, 0.9467, 0.8282], ["C", "2i", 0.1965, 0.6561, 0.7008], ["C", "2i", 0.2603, 0.0712, 0.6275], ["C", "2i", 0.278, 0.7712, 0.9551], ["C", "2i", 0.3142, 0.6532, 0.0208], ["C", "2i", 0.3289, 0.9942, 0.9084], ["C", "2i", 0.4032, 0.8845, 0.9839], ["C", "2i", 0.3899, 0.243, 0.8606], ["C", "2i", 0.43, 0.1176, 0.9246], ["C", "2i", 0.4835, 0.6479, 0.1129], ["H", "2i", 0.0182, 0.462, 0.7257], ["H", "2i", 0.0534, 0.8831, 0.492], ["H", "2i", 0.0781, 0.8797, 0.233], ["H", "2i", 0.0291, 0.2545, 0.5747], ["H", "2i", 0.1217, 0.4302, 0.3832], ["H", "2i", 0.1365, 0.0219, 0.2966], ["H", "2i", 0.1117, 0.3589, 0.1402], ["H", "2i", 0.204, 0.2306, 0.2423], ["H", "2i", 0.2349, 0.4962, 0.5884], ["H", "2i", 0.218, 0.564, 1.0042], ["H", "2i", 0.2583, 0.7322, 0.6293], ["H", "2i", 0.2819, 0.1923, 0.461], ["H", "2i", 0.2598, 0.2531, 0.7906], ["H", "2i", 0.3596, 0.9819, 0.5891], ["H", "2i", 0.3979, 0.6242, 0.736], ["H", "2i", 0.4387, 0.1185, 0.6556], ["H", "2i", 0.5144, 0.5539, 0.1636]], "relaxed_in": "r²SCAN+rVV10", "starting_structure": "a measured one from the Crystallography Open Database"}, "values": {"refractive_index_at_long_wavelengths": 1.93, "electronic_permittivity": 3.74, "refractive_index_at_589_nm": 2.02, "refractive_index_at_589_nm_by_polarisation": {"at 34° from a": 1.59, "at 29° from c": 2.01, "at 21° from b": 2.39}, "birefringence_at_long_wavelengths": 0.576, "birefringence_at_589_nm": 0.791, "abbe_number": null, "onset_of_direct_absorption_at_1_per_μm_eV": 1.45, "onset_above_band_gap_eV": 0.0, "onset_of_direct_absorption_at_10_per_μm_eV": 2.98, "direct_absorption_at_589_nm_per_μm": 4.1, "efficiency_of_an_ideal_solar_cell_0.5_μm_thick_by_direct_absorption_percent": 31.6}, "ground_state": {"method": "r²SCAN+rVV10", "program": "dft", "energy_above_hull_meV_per_atom": 104, "magnetic_order": "none"}, "notes_on_the_results": {"notes": ["Every transition is moved up by 0.53 eV, which makes the least direct gap 1.45 eV, as in HSE06. That is also its band gap.", "The transition across r²SCAN+rVV10's least direct gap, at the zone-boundary point k = (0.5, 0.5, 0.5), is weak: its Kane energy 2|p|²/m is 0.17 eV, as a mean over polarisations. The first transition at that point whose mean Kane energy is 1 eV or more lies 1.87 eV higher.", "Some polarisation reaches 1 per μm at 1.45 eV, and each has done so by 3.37 eV. But they don't all reach it at once until 4.57 eV.", "Up to 8 eV, the mean ε₂, smoothed by 0.1 eV, has 9 peaks, of which the lowest in energy and the most prominent are 1.4 at 1.6 eV, 4.0 at 3.5 eV, 2.5 at 4.4 eV and 3.3 at 4.9 eV.", "Light of 589 nm lies above the direct gap, so the index there is the real part of a complex one, which we haven't tested and which can change fast with the wavelength. The mean index doesn't rise from 656 nm to 486, where it is 1.93 and 1.91, so it has no Abbe number.", "Sunlight (AM1.5G) offers 30.9 mA/cm² above the band gap of 1.45 eV, of which a film 500 nm thick on a mirror, with no reflection at its front, absorbs 29.8. With only the radiative loss of a perfect absorber with that gap, a film's efficiency would be 31.6%.", "The remaining notes are on the crystal's structure and ground state.", "Its volume ends 9% smaller than in the measured structure from which it began. The calculation leaves out thermal and zero-point expansion.", "In our tests on crystals of molecules, so narrow a gap in r²SCAN+rVV10 was typically 25 to 40% narrower than HSE06's, which may itself be too narrow."]}, "run_times": {"this_property": ["HSE06 single point with band energies (64 atoms, 24 k-points, bands at 6 k-points): 40 s on 32 vCPUs (Intel Xeon).", "r²SCAN+rVV10 single point with independent-particle optics (64 atoms, 72 k-points, 218 bands, k·p interpolation between the k-points): 66 s on 16 vCPUs (AMD EPYC).", "r²SCAN+rVV10 single point with independent-particle optics (64 atoms, 72 k-points, 1 k-point for the optics, 75 empty bands): 29 s on 16 vCPUs (AMD EPYC).", "Together these used 47 vCPU-minutes."]}}